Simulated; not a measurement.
{"material": "YZn₁₂ on Si(110)", "family": "metallic compounds on silicon and germanium", "design": {"semiconductor": "Si", "face": "(110)", "contact": "YZn12"}, "name": "YZn₁₂ on Si(110)", "semiconductor": "Si", "semiconductor_face": "(110)", "contact": "YZn12", "contact_structure": "relaxed from COD 1527707", "contact_space_group": "I4/mmm", "spin": "none, so any magnetic order is left out", "terminating_element": null, "segregated_element": null, "method": "Periodic cells of alternating semiconductor and contact, each with two interfaces and its own orientation of the contact, which takes the strain. The learned potential PET-MAD chose each cell's endings and arrangement. Our DFT code then relaxed all but the semiconductor's middle in r²SCAN (PAW, 480 eV). A barrier joins r²SCAN's Fermi level to the bulk's HSE06 band edges through the electrostatic potential in that middle, with spin–orbit coupling in the valence edge. It and the interface energy are means of the cell's two interfaces. The interface energy is against the bulk semiconductor and the strained contact, whose strain energy is the learned potential's, at the chemical potentials given, which are in the middle of any range that is left free, and against the pure element for any added atoms. That with no reservoir has each cell at the potentials that favour it least, of those that the two crystals allow. A relaxation has settled once its forces are under 0.12 eV/Å and the next step promises under 0.03 eV, or once they are under 0.35 eV/Å and two steps have gained under 0.03 eV.", "check_against_measurements": {"summary": "This method failed its comparison with measurements on such contacts. Against published barriers of 12 compound contacts on Si and Ge, half of them sputtered nitrides and most with one reading, it was 0.30 eV off (root mean square). The difference between two contacts was 0.36 eV off, which is worse than the 0.26 eV of predicting none, and had the right sign in only 7 of 18 pairs that differ by 0.2 eV or more. Three of the nitrides, including the worst miss, had an amorphous layer at the interface, which the calculation lacks, but it fails without them too. SiGe and interface energies are unchecked. So these values are this method's, and aren't known to be a real contact's.", "properties": {}}, "notes": ["every interface is clean and at 0 K; the search lets the outer 3 to 4 Å of each crystal mix, which for a reactive metal can take up most or all of the contact, as that may be only 11 Å thick", "the search is short and can miss the lowest arrangement, and the barriers have no image lowering or band bending", "the k-mesh is shifted to leave out the zone's centre, so states at a band's very edge aren't sampled; a negative barrier means that the Fermi level lies in the band, and its size is rough", "VASP supplied the band edges' small steps from the k-mesh to the true extrema, and the spin–orbit shift"], "electron_barrier_eV": 0.61, "hole_barrier_eV": 0.51, "hse06_band_gap_eV": 1.12, "interface_energy_J_per_m2": 0.87, "interface_energy_with_no_reservoir_J_per_m2": 1.17, "values_are": "means over the cells", "cells_without_a_result": 0, "barrier_standard_error_eV": 0.13, "barrier_standard_error_is": "from these cells' scatter", "chemical_potentials_against_the_elements_eV": {"Si": 0.0, "Y": -1.42, "Zn": -0.12}, "cells": [{"contact_face": "(101)", "contact_strains_percent": [-0.3, -5.3], "area_angstrom2": 83.7, "formula": "Si104Y9Zn79", "electron_barrier_eV": 0.48, "hole_barrier_eV": 0.64, "interface_energy_J_per_m2": 0.9, "rough_electron_barriers_at_the_semiconductors_upper_and_lower_faces_from_the_field_in_its_middle_eV": [0.55, 0.41], "k_mesh": [4, 2, 1], "largest_force_eV_per_angstrom": 0.046, "relaxation_settled": true, "thickest_mixed_layer_angstrom": 0.0, "contact_atoms": 88, "contact_atoms_over_3.6_angstrom_from_the_semiconductors": 65, "structure_from_the_learned_potential": {"lattice_angstrom": [[3.846, 5.44, 0.0], [-11.539, 5.44, 0.0], [5.545, -0.954, 40.911]], "species": ["Zn", "Zn", "Zn", "Zn", "Zn", "Zn", "Zn", "Zn", "Zn", "Zn", "Zn", "Zn", "Zn", "Zn", "Zn", "Zn", "Zn", "Zn", "Y", "Zn", "Zn", "Zn", "Y", "Zn", "Zn", "Y", "Si", "Si", "Si", "Si", "Si", "Si", "Si", "Si", "Si", "Si", "Si", "Si", "Si", "Si", "Si", "Si", "Si", "Si", "Si", "Si", "Si", "Si", "Si", "Si", "Si", "Si", "Si", "Si", "Si", "Si", "Si", "Si", "Si", "Si", "Si", "Si", "Si", "Si", "Si", "Si", "Si", "Si", "Si", "Si", "Si", "Si", "Si", "Si", "Si", "Si", "Si", "Si", "Si", "Si", "Si", "Si", "Si", "Si", "Si", "Si", "Si", "Si", "Si", "Si", "Si", "Si", "Si", "Si", "Si", "Si", "Si", "Si", "Si", "Si", "Si", "Si", "Si", "Si", "Si", "Si", "Si", "Si", "Si", "Si", "Si", "Si", "Si", "Si", "Si", "Si", "Si", "Si", "Si", "Si", "Si", "Si", "Si", "Si", "Si", "Si", "Si", "Si", "Si", "Si", "Zn", "Zn", "Zn", "Zn", "Zn", "Y", "Y", "Zn", "Zn", "Zn", "Zn", "Zn", "Zn", "Zn", "Zn", "Zn", "Zn", "Zn", "Zn", "Zn", "Zn", "Zn", "Zn", "Zn", "Zn", "Zn", "Zn", "Zn", "Zn", "Zn", "Y", "Y", "Zn", "Zn", "Zn", "Zn", "Zn", "Zn", "Zn", "Zn", "Zn", "Zn", "Zn", "Zn", "Zn", "Zn", "Zn", "Zn", "Zn", "Zn", "Zn", "Zn", "Zn", "Zn", "Zn", "Zn", "Y", "Y", "Zn", "Zn", "Zn", "Zn"], "cartesian_positions_angstrom": [[-5.488, 4.706, -16.975], [0.453, 2.059, -16.965], [-1.079, 5.948, -16.738], [-6.858, 8.728, -16.557], [-4.071, 2.899, -16.005], [3.059, 5.375, -15.956], [-7.423, 6.068, -15.913], [-1.546, 3.321, -15.982], [-5.039, 6.996, -15.883], [0.781, 4.301, -15.874], [-2.691, 7.864, -15.805], [-9.819, 5.711, -15.817], [-3.248, 5.314, -15.638], [-8.871, 8.131, -15.068], [1.135, 6.609, -14.903], [-4.662, 9.233, -14.84], [-7.075, 9.941, -13.917], [-6.526, 7.474, -13.89], [-5.798, 4.592, -13.855], [-0.694, 4.963, -13.8], [-2.812, 3.594, -13.779], [-0.938, 7.336, -13.682], [0.021, 1.976, -13.675], [1.917, 4.695, -13.427], [-8.673, 6.054, -13.249], [-3.634, 6.824, -12.994], [-7.805, 4.21, -11.647], [-5.862, 8.161, -11.592], [-7.777, 9.552, -11.576], [-9.517, 7.92, -11.561], [0.121, 4.025, -11.549], [-3.775, 4.218, -11.536], [-1.886, 2.72, -11.559], [-5.681, 2.897, -11.461], [0.041, 5.438, -9.666], [-5.799, 6.816, -9.64], [-1.882, 6.841, -9.64], [3.827, 5.444, -9.625], [-1.917, 1.378, -9.632], [-3.827, 5.535, -9.598], [-7.684, 5.393, -9.596], [-9.602, 6.742, -9.551], [-5.779, 8.156, -7.698], [0.004, 4.086, -7.716], [-3.825, 4.114, -7.698], [-7.702, 9.515, -7.701], [-1.922, 2.733, -7.703], [-5.735, 2.736, -7.689], [1.92, 2.714, -7.677], [-7.681, 4.049, -7.682], [-5.772, 6.798, -5.771], [-1.906, 6.802, -5.77], [-9.616, 6.794, -5.76], [-1.922, 1.367, -5.775], [-7.691, 5.432, -5.771], [-3.839, 5.454, -5.764], [-11.542, 5.441, -5.774], [0.007, 5.437, -5.778], [-7.693, 4.08, -3.846], [-3.846, 4.08, -3.846], [-7.693, 9.519, -3.846], [0.0, 4.08, -3.846], [-5.77, 8.159, -3.846], [-5.77, 2.72, -3.846], [-9.616, 8.159, -3.846], [-1.923, 2.72, -3.846], [-5.77, 6.8, -1.923], [-1.923, 6.8, -1.923], [-9.616, 6.8, -1.923], [-1.923, 1.36, -1.923], [-7.693, 5.44, -1.923], [-3.846, 5.44, -1.923], [-11.539, 5.44, -1.923], [0.0, 5.44, -1.923], [-7.693, 4.08, 0.0], [-3.846, 4.08, 0.0], [-7.693, 9.519, 0.0], [0.0, 4.08, 0.0], [-5.77, 8.159, 0.0], [-5.77, 2.72, 0.0], [-9.616, 8.159, 0.0], [-1.923, 2.72, 0.0], [-5.77, 6.8, 1.923], [-1.923, 6.8, 1.923], [-9.616, 6.8, 1.923], [-1.923, 1.36, 1.923], [-7.693, 5.44, 1.923], [-3.846, 5.44, 1.923], [-11.539, 5.44, 1.923], [0.0, 5.44, 1.923], [-7.693, 4.08, 3.846], [-3.846, 4.08, 3.846], [-7.693, 9.519, 3.846], [0.0, 4.08, 3.846], [-5.77, 8.159, 3.846], [-5.77, 2.72, 3.846], [-9.616, 8.159, 3.846], [-1.923, 2.72, 3.846], [-5.777, 6.797, 5.762], [-1.928, 6.791, 5.756], [-9.612, 6.797, 5.767], [-1.929, 1.357, 5.777], [-7.698, 5.432, 5.782], [-3.855, 5.436, 5.78], [-11.54, 5.44, 5.781], [-0.002, 5.431, 5.763], [0.006, 4.044, 7.664], [-5.79, 2.72, 7.666], [-5.789, 8.151, 7.683], [-9.592, 8.153, 7.691], [-1.938, 2.714, 7.711], [-3.863, 4.073, 7.712], [-7.711, 4.071, 7.719], [-7.689, 9.542, 7.73], [-0.018, 5.425, 9.542], [-1.931, 6.76, 9.541], [-5.79, 6.791, 9.598], [-9.605, 6.794, 9.625], [-3.871, 5.433, 9.649], [-1.958, 1.357, 9.646], [-0.016, 0.039, 9.673], [-7.682, 5.395, 9.694], [-5.81, 8.176, 11.476], [1.909, 2.79, 11.465], [-0.12, 4.189, 11.523], [-1.823, 7.911, 11.571], [-7.597, 3.953, 11.6], [-3.905, 4.092, 11.61], [-1.941, 2.673, 11.63], [-7.646, 9.665, 11.668], [-0.944, 5.944, 13.156], [-6.816, 6.925, 13.235], [-0.178, 1.772, 13.432], [-5.612, 4.575, 13.556], [-9.255, 6.909, 13.497], [-3.848, 7.16, 13.619], [1.777, 4.396, 13.741], [-8.157, 4.786, 13.888], [-2.586, 1.867, 13.914], [-2.932, 4.336, 13.91], [-6.872, 10.333, 14.197], [-4.864, 2.461, 14.869], [-0.613, 3.631, 15.351], [-6.185, 6.38, 15.57], [-7.946, 8.325, 15.637], [-5.499, 8.888, 15.772], [-6.805, 3.721, 15.871], [-2.142, 5.754, 15.839], [1.279, 1.825, 15.801], [-1.04, 0.906, 15.844], [0.275, 6.052, 15.918], [-4.435, 4.642, 16.015], [-2.637, 2.998, 16.679], [-8.339, 5.756, 16.7], [1.621, 4.202, 16.86], [-4.076, 7.014, 16.886], [-0.181, 2.419, 17.933], [-5.889, 5.185, 18.137], [1.532, 6.356, 18.187], [-4.252, 9.107, 18.157], [-1.33, 7.744, 18.186], [-7.117, 10.458, 18.11], [-3.212, 5.066, 18.192], [-9.045, 7.753, 18.123], [-0.621, 4.842, 18.205], [-6.441, 7.604, 18.064], [-2.383, 3.096, 19.491], [-8.195, 5.812, 19.484], [-3.861, 7.042, 19.745], [1.888, 4.308, 19.736], [-4.339, 4.452, 20.433], [-10.122, 7.197, 20.398], [-6.815, 4.017, 20.442], [-1.015, 1.294, 20.397], [-1.986, 5.374, 20.458], [-7.779, 8.107, 20.41], [0.361, 6.316, 20.491], [-5.422, 8.998, 20.411], [-5.918, 6.428, 21.042], [-0.102, 3.728, 21.178], [-1.619, 7.665, 21.408], [-7.338, 10.377, 21.361], [-9.091, 8.608, 22.735], [-3.338, 5.896, 22.727], [0.194, 1.624, 22.681], [-5.5, 4.381, 22.712], [-2.656, 3.014, 22.73], [-8.405, 5.732, 22.678], [-0.742, 5.766, 22.749], [-6.443, 8.435, 22.66], [1.878, 5.576, 22.73], [-3.788, 8.318, 22.864]]}, "structure_relaxed_in_r2scan": {"lattice_angstrom": [[3.846, 5.44, 0.0], [-11.539, 5.44, 0.0], [5.555, -0.917, 40.966]], "species": ["Zn", "Zn", "Zn", "Zn", "Zn", "Zn", "Zn", "Zn", "Zn", "Zn", "Zn", "Zn", "Zn", "Zn", "Zn", "Zn", "Zn", "Zn", "Y", "Zn", "Zn", "Zn", "Y", "Zn", "Zn", "Y", "Si", "Si", "Si", "Si", "Si", "Si", "Si", "Si", "Si", "Si", "Si", "Si", "Si", "Si", "Si", "Si", "Si", "Si", "Si", "Si", "Si", "Si", "Si", "Si", "Si", "Si", "Si", "Si", "Si", "Si", "Si", "Si", "Si", "Si", "Si", "Si", "Si", "Si", "Si", "Si", "Si", "Si", "Si", "Si", "Si", "Si", "Si", "Si", "Si", "Si", "Si", "Si", "Si", "Si", "Si", "Si", "Si", "Si", "Si", "Si", "Si", "Si", "Si", "Si", "Si", "Si", "Si", "Si", "Si", "Si", "Si", "Si", "Si", "Si", "Si", "Si", "Si", "Si", "Si", "Si", "Si", "Si", "Si", "Si", "Si", "Si", "Si", "Si", "Si", "Si", "Si", "Si", "Si", "Si", "Si", "Si", "Si", "Si", "Si", "Si", "Si", "Si", "Si", "Si", "Zn", "Zn", "Zn", "Zn", "Zn", "Y", "Y", "Zn", "Zn", "Zn", "Zn", "Zn", "Zn", "Zn", "Zn", "Zn", "Zn", "Zn", "Zn", "Zn", "Zn", "Zn", "Zn", "Zn", "Zn", "Zn", "Zn", "Zn", "Zn", "Zn", "Y", "Y", "Zn", "Zn", "Zn", "Zn", "Zn", "Zn", "Zn", "Zn", "Zn", "Zn", "Zn", "Zn", "Zn", "Zn", "Zn", "Zn", "Zn", "Zn", "Zn", "Zn", "Zn", "Zn", "Zn", "Zn", "Y", "Y", "Zn", "Zn", "Zn", "Zn"], "cartesian_positions_angstrom": [[-5.476, 4.697, -17.0], [0.432, 2.046, -17.003], [-1.103, 5.935, -16.806], [-6.864, 8.717, -16.601], [-4.069, 2.9, -16.029], [3.058, 5.338, -15.964], [-7.422, 6.056, -15.91], [-1.544, 3.316, -15.984], [-5.044, 6.978, -15.89], [0.754, 4.305, -15.924], [-2.702, 7.878, -15.807], [-9.833, 5.729, -15.815], [-3.218, 5.32, -15.576], [-8.886, 8.132, -15.092], [1.135, 6.597, -14.95], [-4.681, 9.226, -14.877], [-7.061, 9.938, -13.909], [-6.52, 7.472, -13.874], [-5.787, 4.577, -13.872], [-0.718, 4.943, -13.817], [-2.828, 3.527, -13.761], [-0.99, 7.311, -13.733], [0.01, 1.967, -13.664], [1.908, 4.678, -13.483], [-8.708, 6.033, -13.238], [-3.654, 6.85, -12.929], [-7.798, 4.216, -11.646], [-5.862, 8.168, -11.557], [-7.777, 9.543, -11.571], [-9.518, 7.937, -11.55], [0.133, 4.032, -11.56], [-3.791, 4.227, -11.52], [-1.871, 2.778, -11.534], [-5.682, 2.898, -11.462], [0.052, 5.446, -9.674], [-5.799, 6.817, -9.617], [-1.886, 6.831, -9.636], [3.83, 5.447, -9.628], [-1.913, 1.398, -9.631], [-3.835, 5.522, -9.574], [-7.678, 5.383, -9.587], [-9.592, 6.741, -9.554], [-5.781, 8.16, -7.687], [0.01, 4.096, -7.724], [-3.822, 4.11, -7.683], [-7.702, 9.524, -7.703], [-1.913, 2.736, -7.7], [-5.734, 2.73, -7.69], [1.923, 2.715, -7.685], [-7.68, 4.047, -7.676], [-5.772, 6.802, -5.768], [-1.902, 6.801, -5.771], [-9.617, 6.799, -5.765], [-1.917, 1.372, -5.774], [-7.692, 5.433, -5.77], [-3.839, 5.455, -5.76], [-11.542, 5.439, -5.774], [0.014, 5.437, -5.779], [-7.693, 4.08, -3.846], [-3.846, 4.08, -3.846], [-7.693, 9.519, -3.846], [0.0, 4.08, -3.846], [-5.77, 8.159, -3.846], [-5.77, 2.72, -3.846], [-9.616, 8.159, -3.846], [-1.923, 2.72, -3.846], [-5.77, 6.8, -1.923], [-1.923, 6.8, -1.923], [-9.616, 6.8, -1.923], [-1.923, 1.36, -1.923], [-7.693, 5.44, -1.923], [-3.846, 5.44, -1.923], [-11.539, 5.44, -1.923], [0.0, 5.44, -1.923], [-7.693, 4.08, 0.0], [-3.846, 4.08, 0.0], [-7.693, 9.519, 0.0], [0.0, 4.08, 0.0], [-5.77, 8.159, 0.0], [-5.77, 2.72, 0.0], [-9.616, 8.159, 0.0], [-1.923, 2.72, 0.0], [-5.77, 6.8, 1.923], [-1.923, 6.8, 1.923], [-9.616, 6.8, 1.923], [-1.923, 1.36, 1.923], [-7.693, 5.44, 1.923], [-3.846, 5.44, 1.923], [-11.539, 5.44, 1.923], [0.0, 5.44, 1.923], [-7.693, 4.08, 3.846], [-3.846, 4.08, 3.846], [-7.693, 9.519, 3.846], [0.0, 4.08, 3.846], [-5.77, 8.159, 3.846], [-5.77, 2.72, 3.846], [-9.616, 8.159, 3.846], [-1.923, 2.72, 3.846], [-5.776, 6.795, 5.76], [-1.927, 6.792, 5.754], [-9.608, 6.794, 5.764], [-1.928, 1.356, 5.773], [-7.697, 5.429, 5.781], [-3.852, 5.434, 5.776], [-11.539, 5.437, 5.783], [-0.0, 5.428, 5.762], [0.011, 4.032, 7.654], [-5.786, 2.722, 7.655], [-5.786, 8.146, 7.68], [-9.585, 8.141, 7.689], [-1.937, 2.709, 7.7], [-3.858, 4.073, 7.704], [-7.71, 4.071, 7.718], [-7.686, 9.536, 7.727], [-0.014, 5.411, 9.523], [-1.92, 6.754, 9.511], [-5.787, 6.788, 9.595], [-9.602, 6.786, 9.622], [-3.863, 5.425, 9.639], [-1.955, 1.346, 9.62], [-0.011, 0.033, 9.665], [-7.675, 5.383, 9.693], [-5.817, 8.173, 11.479], [1.91, 2.802, 11.456], [-0.122, 4.166, 11.496], [-1.809, 7.898, 11.535], [-7.589, 3.911, 11.583], [-3.889, 4.079, 11.6], [-1.942, 2.658, 11.588], [-7.654, 9.651, 11.652], [-0.933, 5.972, 13.114], [-6.781, 6.806, 13.163], [-0.176, 1.821, 13.489], [-5.577, 4.555, 13.584], [-9.21, 6.939, 13.484], [-3.829, 7.161, 13.608], [1.756, 4.415, 13.729], [-8.169, 4.763, 13.851], [-2.602, 1.857, 13.884], [-2.917, 4.332, 13.934], [-6.891, 10.362, 14.176], [-4.876, 2.46, 14.893], [-0.636, 3.638, 15.341], [-6.22, 6.39, 15.559], [-7.964, 8.346, 15.605], [-5.514, 8.883, 15.749], [-6.826, 3.733, 15.877], [-2.158, 5.753, 15.858], [1.283, 1.826, 15.777], [-1.039, 0.904, 15.843], [0.265, 6.056, 15.923], [-4.444, 4.636, 16.045], [-2.647, 2.995, 16.7], [-8.377, 5.755, 16.688], [1.614, 4.206, 16.873], [-4.095, 7.019, 16.914], [-0.175, 2.425, 17.943], [-5.919, 5.184, 18.119], [1.537, 6.349, 18.201], [-4.266, 9.105, 18.169], [-1.331, 7.749, 18.199], [-7.125, 10.457, 18.13], [-3.224, 5.083, 18.215], [-9.047, 7.766, 18.119], [-0.618, 4.851, 18.229], [-6.454, 7.618, 18.067], [-2.415, 3.102, 19.507], [-8.192, 5.821, 19.487], [-3.838, 7.07, 19.801], [1.929, 4.334, 19.812], [-4.34, 4.491, 20.469], [-10.119, 7.205, 20.386], [-6.81, 4.025, 20.455], [-1.01, 1.323, 20.406], [-1.989, 5.391, 20.481], [-7.777, 8.118, 20.417], [0.368, 6.303, 20.505], [-5.421, 9.018, 20.42], [-5.951, 6.44, 21.032], [-0.134, 3.737, 21.17], [-1.582, 7.691, 21.435], [-7.334, 10.398, 21.375], [-9.076, 8.625, 22.749], [-3.321, 5.909, 22.785], [0.225, 1.662, 22.686], [-5.5, 4.424, 22.731], [-2.648, 3.03, 22.759], [-8.398, 5.753, 22.694], [-0.723, 5.777, 22.778], [-6.444, 8.442, 22.67], [1.916, 5.602, 22.818], [-3.796, 8.332, 22.863]]}}, {"contact_face": "(110)", "contact_strains_percent": [5.9, -6.7], "area_angstrom2": 62.8, "formula": "Si84Y6Zn54", "electron_barrier_eV": 0.75, "hole_barrier_eV": 0.37, "interface_energy_J_per_m2": 0.84, "k_mesh": [6, 2, 1], "largest_force_eV_per_angstrom": 0.027, "relaxation_settled": true, "thickest_mixed_layer_angstrom": 0.0, "contact_atoms": 60, "contact_atoms_over_3.6_angstrom_from_the_semiconductors": 46, "structure_from_the_learned_potential": {"lattice_angstrom": [[0.0, 5.44, 0.0], [-11.539, 0.0, 0.0], [3.709, -0.024, 42.035]], "species": ["Zn", "Zn", "Zn", "Zn", "Zn", "Zn", "Zn", "Zn", "Zn", "Zn", "Zn", "Zn", "Y", "Zn", "Zn", "Zn", "Zn", "Y", "Zn", "Si", "Si", "Si", "Si", "Si", "Si", "Si", "Si", "Si", "Si", "Si", "Si", "Si", "Si", "Si", "Si", "Si", "Si", "Si", "Si", "Si", "Si", "Si", "Si", "Si", "Si", "Si", "Si", "Si", "Si", "Si", "Si", "Si", "Si", "Si", "Si", "Si", "Si", "Si", "Si", "Si", "Si", "Si", "Si", "Si", "Si", "Si", "Si", "Si", "Si", "Si", "Si", "Si", "Si", "Si", "Si", "Si", "Si", "Si", "Si", "Si", "Si", "Si", "Si", "Si", "Si", "Si", "Si", "Si", "Si", "Si", "Si", "Si", "Si", "Si", "Si", "Si", "Si", "Si", "Si", "Si", "Si", "Si", "Si", "Zn", "Y", "Zn", "Zn", "Zn", "Zn", "Y", "Zn", "Zn", "Zn", "Zn", "Zn", "Zn", "Zn", "Zn", "Zn", "Zn", "Zn", "Zn", "Zn", "Zn", "Zn", "Zn", "Zn", "Zn", "Zn", "Zn", "Zn", "Zn", "Zn", "Zn", "Y", "Y", "Zn", "Zn", "Zn", "Zn", "Zn", "Zn", "Zn", "Zn"], "cartesian_positions_angstrom": [[-9.557, 1.722, -18.9], [-3.797, 4.469, -18.881], [-9.595, 4.453, -18.885], [-3.702, 1.735, -18.802], [-7.462, 0.368, -17.967], [-0.122, 0.464, -17.918], [-5.76, 3.142, -17.882], [-1.728, 3.301, -17.84], [-8.232, 3.082, -17.247], [-5.037, 0.364, -17.091], [-10.749, 3.067, -17.053], [-2.548, 0.284, -16.998], [-9.548, 0.436, -15.902], [-6.604, 1.841, -15.758], [-0.982, 1.845, -15.76], [-6.701, 4.521, -15.707], [-0.754, 4.466, -15.642], [-3.79, 2.97, -15.544], [-8.785, 3.163, -14.804], [-3.806, 5.345, -13.671], [0.005, 0.057, -13.548], [-5.752, 1.282, -13.522], [-1.945, 1.416, -13.513], [-7.721, 5.302, -13.449], [-9.543, 1.41, -13.292], [-3.845, 4.13, -11.626], [-5.735, 2.69, -11.596], [-1.928, 2.764, -11.588], [0.008, 4.115, -11.593], [-7.658, 4.032, -11.486], [-9.615, 2.745, -11.411], [-1.921, 1.387, -9.655], [-3.835, 5.441, -9.655], [-0.008, 5.446, -9.634], [-5.741, 1.375, -9.634], [-7.664, 0.013, -9.604], [-9.613, 1.341, -9.547], [-1.923, 2.719, -7.708], [-3.834, 4.094, -7.714], [-5.755, 2.729, -7.703], [-0.004, 4.083, -7.704], [-7.679, 4.084, -7.686], [-9.612, 2.73, -7.661], [-1.923, 1.365, -5.776], [-9.614, 1.356, -5.757], [-5.76, 1.366, -5.776], [-0.003, 0.001, -5.773], [-7.685, 0.006, -5.764], [-3.842, -0.0, -5.774], [0.0, 4.08, -3.846], [-7.693, 4.08, -3.846], [-3.846, 4.08, -3.846], [-9.616, 2.72, -3.846], [-5.77, 2.72, -3.846], [-1.923, 2.72, -3.846], [-9.616, 1.36, -1.923], [-5.77, 1.36, -1.923], [-1.923, 1.36, -1.923], [-7.693, 0.0, -1.923], [-3.846, 0.0, -1.923], [0.0, 0.0, -1.923], [-7.693, 4.08, 0.0], [-3.846, 4.08, 0.0], [0.0, 4.08, 0.0], [-5.77, 2.72, 0.0], [-1.923, 2.72, 0.0], [-9.616, 2.72, 0.0], [-5.77, 1.36, 1.923], [-1.923, 1.36, 1.923], [-9.616, 1.36, 1.923], [-3.846, 0.0, 1.923], [0.0, 0.0, 1.923], [-7.693, 0.0, 1.923], [-3.846, 4.08, 3.846], [0.0, 4.08, 3.846], [-7.693, 4.08, 3.846], [-1.923, 2.72, 3.846], [-9.616, 2.72, 3.846], [-5.77, 2.72, 3.846], [-1.935, 1.356, 5.764], [-9.608, 1.359, 5.777], [-5.776, 1.363, 5.782], [-0.001, 0.007, 5.748], [-7.692, -0.009, 5.78], [-3.858, -0.004, 5.777], [-11.535, 4.048, 7.629], [-1.95, 2.723, 7.683], [-3.873, 4.083, 7.712], [-7.687, 4.096, 7.73], [-9.6, 2.715, 7.712], [-5.778, 2.707, 7.726], [-11.539, 0.01, 9.492], [-1.956, 1.295, 9.559], [-7.687, 0.029, 9.663], [-9.621, 1.378, 9.664], [-3.877, 5.392, 9.676], [-5.767, 1.389, 9.695], [-0.071, 4.105, 11.365], [-1.893, 2.558, 11.525], [-7.668, 4.114, 11.584], [-3.859, 3.976, 11.595], [-9.619, 2.758, 11.617], [-5.809, 2.604, 11.738], [-0.839, 0.413, 12.872], [-5.818, 0.225, 13.616], [-8.859, 1.721, 13.706], [-2.908, 1.775, 13.782], [-3.005, 4.535, 13.83], [-8.626, 4.54, 13.83], [-0.062, 3.129, 13.979], [-7.058, 2.979, 15.064], [-10.398, 0.319, 15.123], [-4.569, 3.058, 15.163], [-1.376, 0.339, 15.319], [-7.88, 0.562, 15.909], [-3.849, 0.405, 15.955], [-9.484, 3.155, 15.988], [-2.144, 3.056, 16.039], [-5.909, 4.435, 16.87], [-0.011, 1.705, 16.959], [-5.816, 1.729, 16.956], [-0.055, 4.413, 16.97], [-9.51, 0.25, 17.818], [-3.8, 3.083, 17.878], [-2.143, 0.319, 17.842], [-7.882, 2.981, 17.87], [-7.082, 0.344, 18.698], [-1.315, 3.052, 18.708], [-4.593, 0.308, 18.685], [-10.347, 3.069, 18.713], [-2.946, 4.41, 20.068], [-8.737, 1.683, 20.052], [-8.701, 4.403, 20.056], [-2.953, 1.691, 20.04], [-5.84, 3.062, 20.074], [-0.055, 0.341, 20.035], [-7.092, 0.348, 21.396], [-1.306, 3.026, 21.422], [-4.584, 0.335, 21.4], [-10.357, 3.064, 21.41], [-7.926, 2.979, 22.286], [-2.099, 0.363, 22.227], [-3.755, 3.046, 22.266], [-9.556, 0.254, 22.239]]}, "structure_relaxed_in_r2scan": {"lattice_angstrom": [[0.0, 5.44, 0.0], [-11.539, 0.0, 0.0], [3.705, -0.024, 42.084]], "species": ["Zn", "Zn", "Zn", "Zn", "Zn", "Zn", "Zn", "Zn", "Zn", "Zn", "Zn", "Zn", "Y", "Zn", "Zn", "Zn", "Zn", "Y", "Zn", "Si", "Si", "Si", "Si", "Si", "Si", "Si", "Si", "Si", "Si", "Si", "Si", "Si", "Si", "Si", "Si", "Si", "Si", "Si", "Si", "Si", "Si", "Si", "Si", "Si", "Si", "Si", "Si", "Si", "Si", "Si", "Si", "Si", "Si", "Si", "Si", "Si", "Si", "Si", "Si", "Si", "Si", "Si", "Si", "Si", "Si", "Si", "Si", "Si", "Si", "Si", "Si", "Si", "Si", "Si", "Si", "Si", "Si", "Si", "Si", "Si", "Si", "Si", "Si", "Si", "Si", "Si", "Si", "Si", "Si", "Si", "Si", "Si", "Si", "Si", "Si", "Si", "Si", "Si", "Si", "Si", "Si", "Si", "Si", "Zn", "Y", "Zn", "Zn", "Zn", "Zn", "Y", "Zn", "Zn", "Zn", "Zn", "Zn", "Zn", "Zn", "Zn", "Zn", "Zn", "Zn", "Zn", "Zn", "Zn", "Zn", "Zn", "Zn", "Zn", "Zn", "Zn", "Zn", "Zn", "Zn", "Zn", "Y", "Y", "Zn", "Zn", "Zn", "Zn", "Zn", "Zn", "Zn", "Zn"], "cartesian_positions_angstrom": [[-9.556, 1.722, -18.903], [-3.803, 4.478, -18.903], [-9.591, 4.444, -18.928], [-3.67, 1.739, -18.835], [-7.472, 0.344, -17.978], [-0.107, 0.417, -17.931], [-5.747, 3.078, -17.91], [-1.728, 3.271, -17.846], [-8.22, 3.1, -17.254], [-5.048, 0.384, -17.113], [-10.765, 3.083, -17.076], [-2.528, 0.292, -17.019], [-9.551, 0.434, -15.905], [-6.593, 1.856, -15.746], [-0.979, 1.848, -15.746], [-6.708, 4.525, -15.72], [-0.736, 4.482, -15.643], [-3.786, 2.965, -15.551], [-8.791, 3.145, -14.807], [-3.821, 5.326, -13.667], [-0.007, 0.061, -13.535], [-5.763, 1.27, -13.506], [-1.961, 1.403, -13.505], [-7.726, 5.305, -13.456], [-9.559, 1.4, -13.286], [-3.853, 4.13, -11.603], [-5.74, 2.689, -11.587], [-1.938, 2.762, -11.584], [0.001, 4.112, -11.594], [-7.668, 4.03, -11.491], [-9.623, 2.746, -11.409], [-1.925, 1.382, -9.654], [-3.84, 5.442, -9.643], [-0.015, 5.44, -9.637], [-5.747, 1.372, -9.63], [-7.669, 0.01, -9.609], [-9.622, 1.336, -9.551], [-1.928, 2.714, -7.707], [-3.837, 4.092, -7.708], [-5.756, 2.727, -7.702], [-0.009, 4.077, -7.706], [-7.682, 4.082, -7.689], [-9.614, 2.729, -7.664], [-1.922, 1.362, -5.775], [-9.616, 1.357, -5.758], [-5.763, 1.365, -5.776], [-0.003, -0.002, -5.777], [-7.686, 0.004, -5.768], [-3.843, -0.001, -5.774], [0.0, 4.08, -3.846], [-7.693, 4.08, -3.846], [-3.846, 4.08, -3.846], [-9.616, 2.72, -3.846], [-5.77, 2.72, -3.846], [-1.923, 2.72, -3.846], [-9.616, 1.36, -1.923], [-5.77, 1.36, -1.923], [-1.923, 1.36, -1.923], [-7.693, 0.0, -1.923], [-3.846, 0.0, -1.923], [0.0, 0.0, -1.923], [-7.693, 4.08, 0.0], [-3.846, 4.08, 0.0], [0.0, 4.08, 0.0], [-5.77, 2.72, 0.0], [-1.923, 2.72, 0.0], [-9.616, 2.72, 0.0], [-5.77, 1.36, 1.923], [-1.923, 1.36, 1.923], [-9.616, 1.36, 1.923], [-3.846, 0.0, 1.923], [0.0, 0.0, 1.923], [-7.693, 0.0, 1.923], [-3.846, 4.08, 3.846], [0.0, 4.08, 3.846], [-7.693, 4.08, 3.846], [-1.923, 2.72, 3.846], [-9.616, 2.72, 3.846], [-5.77, 2.72, 3.846], [-1.933, 1.358, 5.765], [-9.604, 1.357, 5.776], [-5.776, 1.366, 5.777], [0.001, 0.009, 5.749], [-7.688, -0.008, 5.777], [-3.856, 0.0, 5.773], [-11.53, 4.047, 7.627], [-1.946, 2.723, 7.684], [-3.868, 4.084, 7.701], [-7.687, 4.096, 7.723], [-9.597, 2.714, 7.709], [-5.774, 2.713, 7.714], [-11.53, 0.016, 9.483], [-1.946, 1.3, 9.563], [-7.674, 0.031, 9.654], [-9.612, 1.381, 9.663], [-3.874, 5.397, 9.659], [-5.76, 1.399, 9.673], [-0.053, 4.104, 11.354], [-1.888, 2.571, 11.527], [-7.651, 4.109, 11.572], [-3.85, 3.977, 11.575], [-9.604, 2.767, 11.604], [-5.792, 2.593, 11.737], [-0.817, 0.406, 12.876], [-5.822, 0.224, 13.615], [-8.873, 1.74, 13.705], [-2.901, 1.783, 13.786], [-3.013, 4.553, 13.814], [-8.63, 4.547, 13.813], [-0.057, 3.133, 13.971], [-7.079, 2.989, 15.079], [-10.382, 0.342, 15.14], [-4.559, 3.081, 15.176], [-1.388, 0.36, 15.32], [-7.879, 0.532, 15.908], [-3.861, 0.337, 15.972], [-9.501, 3.113, 15.993], [-2.134, 3.039, 16.041], [-5.937, 4.438, 16.892], [-0.014, 1.699, 16.991], [-5.805, 1.737, 16.964], [-0.052, 4.417, 16.964], [-9.502, 0.248, 17.829], [-3.783, 3.108, 17.876], [-2.145, 0.329, 17.854], [-7.904, 2.949, 17.869], [-7.074, 0.354, 18.728], [-1.307, 3.067, 18.727], [-4.594, 0.3, 18.693], [-10.352, 3.08, 18.727], [-2.955, 4.405, 20.095], [-8.756, 1.664, 20.067], [-8.685, 4.384, 20.073], [-2.947, 1.685, 20.044], [-5.843, 3.054, 20.086], [-0.058, 0.335, 20.055], [-7.089, 0.36, 21.414], [-1.307, 3.019, 21.446], [-4.596, 0.347, 21.413], [-10.368, 3.073, 21.411], [-7.94, 2.972, 22.312], [-2.12, 0.388, 22.266], [-3.757, 3.05, 22.288], [-9.536, 0.224, 22.273]]}}], "notes_on_the_results": {"notes": ["the search could add or remove atoms at the chemical potentials given, as if from a reservoir, and the interface energy includes what that gained; had the two crystals been their only source, with pure elements left over, the same cells would give 1.17 J/m², or less if those elements reacted in turn"]}, "run_times": ["structure search with the learned potential PET-MAD, 2 runs (144 to 192 atoms): 653 to 950 s each on 16 vCPUs (AMD EPYC).", "r²SCAN relaxation in our DFT code, 2 runs (144 to 192 atoms): 165 to 186 s each on 16 vCPUs (Intel Xeon).", "r²SCAN single point in our DFT code (192 atoms): 800 s on 16 vCPUs (AMD EPYC).", "r²SCAN single point in our DFT code (144 atoms): 127 s on 16 vCPUs (AMD EPYC)."]}